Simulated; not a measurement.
{"fragment": "HCl", "formula": "HCl", "face": "C54-TiSi₂(131)", "about": "Part of a network of reactions for the thermal atomic layer deposition of TiSi2 on itself. The slab was cut from the crystal at rev-vdW-DF2's lattice (a = 4.805, b = 8.267, c = 8.541 Å), and is 7.5 Å thick, with its lowest 50% of atoms held and Si and Ti outermost. In rev-vdW-DF2 its surface energy is 10% above that of the lowest face that was tried, (111), at chemical potentials midway between those of the film's equilibria with its two neighbouring solids. In rev-vdW-DF2's tests of this slab with Cl, CO and an adatom, a finer k-mesh than the energies' moved an energy of adsorption by up to 0.01 eV (0.8%), a wider cell (where the site was the same) by 0.008 eV (0.5%), and more held layers by 0.01 eV (0.7%), where the percentages are of those energies' mean size. By rev-vdW-DF2's static energies this ending would take up more Si even at the film's Si-poor limit, so a lone fragment here binds to a face that would probably be partly covered. The film is taken to be this form of the crystal, though it may grow in another, or be amorphous.", "method": "Plane-wave PAW DFT. rev-vdW-DF2 made the structures and vibrations, from starts that learned potentials proposed, and r²SCAN+rVV10, optB88-vdW and RPBE are single points on those structures. optB88-vdW is close kin to rev-vdW-DF2, so their agreement shows little, and RPBE has no dispersion, so it binds large fragments too weakly. A star marks what is adsorbed. Each fragment is alone in its cell on a clean face, where a film that grows is crowded and rough. Energies are electronic, with no zero-point energy unless they say so. The slab is Ti24Si48, with its lowest 36 atoms held, in a cell of 1.11 nm² by 22.5 Å, with a dipole correction. Its k-mesh is 2×2 shifted for structures and 3×3 shifted for energies, which are extrapolated from a Gaussian smearing of 0.2 eV. Each energy had a search for lower electronic states. rev-vdW-DF2's also tested for a magnet, and the other methods have spin only where it found one. Free molecules and solids were relaxed in rev-vdW-DF2 too, in cells and meshes of their own, and each method has one cutoff for them and the slab. Atoms count as bonded within 1.22 times the sum of their covalent radii plus 0.1 Å, and hollows of different stacking aren't told apart. Wavenumbers are with the slab held still, so by the reduced mass the stretch of a bond to one of its atoms is too low, by up to about half where that atom is much the lighter.", "search": "The learned potential PET-MAD relaxed 32 starts, which were made by docking it at random sites. It then tried 16 changes to the lowest. Another learned potential relaxed 48 more starts. DFT relaxed 3 of the proposed structures.", "known_errors": ["Against 9 binding energies of H, O and small molecules on Ru, Rh and Ir, derived from measurements, the mean absolute error was 0.33 eV (29% of the mean size) in rev-vdW-DF2, 0.49 (43%) in r²SCAN+rVV10, 0.33 (29%) in optB88-vdW and 0.29 (25%) in RPBE. In rev-vdW-DF2, all of them were too strong. RPBE's error is mostly that of NH₃ and two alkanes, which it binds too weakly or not at all. In rev-vdW-DF2, 7 differences between them of over 0.2 eV (0.61 on average) were 25% off, and 100% had the right sign. So rev-vdW-DF2 missed our pass mark (0.2 eV and 25%, with differences under 50% off and 85% right in sign). Trends between faces are barely tested. No measured case had a halogen, a precursor or a large ligand, or was on Mo or a compound.", "A random 75 early fragments were searched again, about three times as hard and from another seed. In rev-vdW-DF2 that found a state over 0.1 eV lower (3% of a mean formation energy) in 6 of them, by at most 0.8 eV. The larger ones among them had had about 50 to 65 starts on PET-MAD, where later ones have 112."], "first_starts_that_became_something_else_on_PET-MAD": {"Cl* + H*": 31}, "outcome": "No minimum was found in which it stays whole. In rev-vdW-DF2 the lowest of its starts relaxed to Cl* + H*.", "run_times": ["a search for a fragment's poses with the learned potential PET-MAD (74 atoms): 182 s on 16 vCPUs (AMD EPYC).", "relaxations with a learned potential, and not DFT (74 atoms): 7 s on one shared H100.", "rev-vdW-DF2 relaxation of a slab, 4 runs (72 to 74 atoms): 31 to 250 s each on 16 vCPUs (AMD EPYC, Intel Xeon).", "rev-vdW-DF2 single point on a slab, with a search for lower electronic states, 2 runs (72 atoms): 17 to 180 s each on 16 vCPUs (AMD EPYC, Intel Xeon).", "r²SCAN+rVV10 single point on a slab, with a search for lower electronic states (72 atoms): 97 s on 16 vCPUs (AMD EPYC).", "optB88-vdW single point on a slab, with a search for lower electronic states (72 atoms): 41 s on 16 vCPUs (AMD EPYC).", "RPBE single point on a slab, with a search for lower electronic states (72 atoms): 38 s on 16 vCPUs (Intel Xeon)."]}